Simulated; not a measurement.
{"formula": "Y2HfS5", "space_group": "Cmcm", "property": "phonon spectrum", "method": {"name": "harmonic phonons by finite displacements in r²SCAN+rVV10", "program": "Our DFT code for the forces and phonopy 4.13 for the interpolation, with our own scripts for the force constants and sums", "known_error": "In our tests of r²SCAN, 11 of 136 crystals with a measured structure had an imaginary mode, and in 7 crystals whose lowest mode was at 20i to 73i cm⁻¹, VASP's lay within 9 cm⁻¹ of it."}, "notes": ["The force constants are from frozen waves at 6 distinct wavevectors, on a superlattice that is at least 10 Å across.", "The LO–TO splitting is from Born charges and ε∞ found by perturbation theory in our DFT code with r²SCAN.", "The optical frequencies at Γ are without the shift of the longitudinal modes.", "The zone's boundary is listed only where a wave doubles the cell.", "The dispersion's lines are in the reciprocal axes of the conventional cell, and run from Γ up to the wave that doubles the primitive cell. A point with * is interpolated, which is least sure for the lowest branches, and can make a real mode imaginary. At ζ = 0 the longitudinal modes have their shift for that direction. A mode with * that lies below the lowest calculated one may be the interpolation's own error.", "A negative frequency is an imaginary one.", "Wavevectors q are in the reciprocal axes of the conventional cell. After ≡ comes the shortest equivalent one.", "The values leave out spin–orbit coupling.", "The remaining notes are on the crystal's structure and ground state.", "The gap in r²SCAN+rVV10 is typically 20 to 30% too narrow, by our tests."], "caution": "Some of these results are doubtful; see the notes after them.", "structure": {"cell": {"a": 5.177, "b": 12.996, "c": 12.648}, "sites": [["Y", "8f", 0, 0.1456, 0.0621], ["Hf", "4c", 0, 0.8082, 0.25], ["S", "4c", 0, 0.2659, 0.25], ["S", "8f", 0, 0.0493, 0.6231], ["S", "8f", 0, 0.31, 0.5842]], "relaxed_in": "r²SCAN+rVV10", "starting_structure": "a calculated one from the Alexandria database"}, "values": {"has_imaginary_modes": true, "most_imaginary_frequency_cm-1": -39, "most_imaginary_at": "q = (1/2, 1/2, 0)", "highest_frequency_cm-1": 430, "optical_frequencies_at_gamma_cm-1": [-37, 34, 50, 54, 67, 67, 71, 77, 81, 89, 96, 101, 108, 117, 118, 139, 143, 158, 169, 174, 183, 186, 196, 200, 210, 217, 230, 231, 235, 242, 244, 249, 257, 258, 263, 300, 319, 324, 334, 335, 337, 345, 386, 388, 401], "highest_longitudinal_frequency_at_gamma_cm-1": 430, "frequencies_at_zone_boundary_cm-1": {"q = (1/2, 1/2, 0)": [-39, 44, 44, 44, 61, 75, 76, 81, 84, 94, 94, 96, 131, 131, 135, 148, 152, 156, 182, 183, 186, 187, 192, 192, 198, 201, 202, 208, 212, 213, 232, 236, 237, 239, 249, 256, 298, 298, 306, 314, 325, 340, 348, 352, 357, 377, 393, 405], "q = (1, 0, 0) ≡ (0, 1, 0)": [-37, 22, 38, 41, 46, 52, 62, 66, 66, 75, 77, 77, 82, 98, 99, 109, 111, 120, 135, 148, 155, 163, 181, 182, 188, 192, 207, 211, 225, 228, 230, 231, 244, 247, 252, 256, 265, 291, 299, 313, 324, 334, 337, 343, 345, 370, 416, 420], "q = (1/2, 1/2, 1/2)": [-20, -20, 50, 50, 67, 67, 81, 81, 93, 93, 102, 102, 121, 121, 144, 144, 148, 148, 183, 183, 186, 186, 194, 194, 198, 198, 207, 207, 213, 213, 233, 233, 241, 241, 255, 255, 298, 298, 306, 306, 335, 335, 350, 350, 366, 366, 401, 401], "q = (1, 0, 1/2) ≡ (0, 1, 1/2)": [-19, -19, 35, 35, 50, 50, 61, 61, 75, 75, 78, 78, 97, 97, 105, 105, 107, 107, 139, 139, 163, 163, 174, 174, 193, 193, 209, 209, 229, 229, 230, 230, 247, 247, 255, 255, 278, 278, 304, 304, 328, 328, 342, 342, 359, 359, 416, 416], "q = (0, 0, 1/2)": [12, 12, 31, 31, 33, 33, 57, 57, 64, 64, 84, 84, 102, 102, 104, 104, 107, 107, 138, 138, 168, 168, 182, 182, 192, 192, 204, 204, 231, 231, 237, 237, 244, 244, 258, 258, 279, 279, 314, 314, 328, 328, 342, 342, 378, 378, 397, 397]}, "dispersion_cm-1": {"(ζ, 0, 0)": {"ζ = 0": [-37, 0, 0, 0, 34, 54, 67, 67, 67, 71, 77, 81, 96, 99, 101, 108, 117, 118, 139, 143, 158, 169, 174, 183, 186, 196, 200, 210, 217, 231, 235, 242, 244, 249, 257, 258, 263, 294, 300, 319, 324, 335, 337, 345, 386, 388, 389, 401], "ζ = 1/2*": [-40, 39, 44, 55, 61, 66, 75, 81, 86, 91, 96, 97, 130, 133, 134, 149, 151, 155, 183, 184, 185, 188, 191, 192, 195, 204, 204, 207, 212, 213, 231, 235, 238, 241, 249, 256, 298, 298, 306, 313, 325, 340, 348, 352, 357, 377, 393, 405], "ζ = 1": [-37, 22, 38, 41, 46, 52, 62, 66, 66, 75, 77, 77, 82, 98, 99, 109, 111, 120, 135, 148, 155, 163, 181, 182, 188, 192, 207, 211, 225, 228, 230, 231, 244, 247, 252, 256, 265, 291, 299, 313, 324, 334, 337, 343, 345, 370, 416, 420]}, "(0, ζ, 0)": {"ζ = 0": [-37, 0, 0, 0, 34, 50, 54, 67, 67, 71, 77, 81, 89, 96, 101, 108, 118, 118, 140, 143, 158, 169, 174, 183, 186, 196, 210, 214, 217, 230, 231, 235, 242, 244, 257, 258, 263, 285, 300, 324, 334, 335, 335, 337, 345, 386, 401, 430], "ζ = 5/12*": [-38, 10, 25, 36, 50, 51, 56, 65, 67, 68, 76, 78, 87, 97, 104, 109, 114, 120, 127, 152, 158, 167, 175, 179, 186, 197, 205, 216, 218, 229, 232, 234, 242, 247, 251, 257, 266, 288, 299, 324, 326, 334, 337, 338, 345, 380, 407, 427], "ζ = 1/2*": [-38, 13, 29, 37, 49, 51, 64, 64, 67, 68, 76, 77, 86, 97, 101, 110, 114, 120, 127, 154, 155, 167, 177, 179, 186, 197, 205, 216, 218, 229, 232, 234, 242, 248, 250, 257, 266, 289, 299, 323, 324, 334, 337, 339, 345, 378, 409, 426], "ζ = 1": [-37, 22, 38, 41, 46, 52, 62, 66, 66, 75, 77, 77, 82, 98, 99, 109, 111, 120, 135, 148, 155, 163, 181, 182, 188, 192, 207, 211, 225, 228, 230, 231, 244, 247, 252, 256, 265, 291, 299, 313, 324, 334, 337, 343, 345, 370, 416, 420]}, "(0, 0, ζ)": {"ζ = 0": [-37, 0, 0, 0, 34, 50, 54, 67, 67, 71, 77, 81, 89, 96, 101, 108, 117, 118, 139, 149, 158, 169, 183, 184, 186, 196, 200, 210, 230, 231, 234, 235, 244, 249, 257, 257, 263, 300, 302, 319, 324, 334, 337, 345, 375, 386, 388, 401], "ζ = 1/4*": [-31, 16, 17, 31, 34, 45, 51, 52, 66, 78, 83, 88, 88, 94, 99, 107, 113, 120, 134, 145, 162, 170, 180, 184, 188, 195, 201, 208, 231, 231, 235, 236, 244, 246, 257, 258, 267, 291, 308, 318, 325, 331, 340, 344, 376, 382, 392, 400], "ζ = 1/2": [12, 12, 31, 31, 33, 33, 57, 57, 64, 64, 84, 84, 102, 102, 104, 104, 107, 107, 138, 138, 168, 168, 182, 182, 192, 192, 204, 204, 231, 231, 237, 237, 244, 244, 258, 258, 279, 279, 314, 314, 328, 328, 342, 342, 378, 378, 397, 397]}}, "density_of_states": {"bin_width_cm-1": 25, "percent_of_modes": [1, 5, 7, 11, 6, 6, 5, 13, 6, 9, 5, 4, 4, 8, 4, 2, 3, 0], "percent_imaginary": 2.4}, "mean_frequency_cm-1": null, "zero_point_energy_meV_per_atom": null, "vibrational_entropy_J_per_K_mol_atoms": null, "isochoric_heat_capacity_J_per_K_mol_atoms": null}, "ground_state": {"method": "r²SCAN+rVV10", "program": "our DFT code", "energy_above_hull_meV_per_atom": 116, "magnetic_order": "none"}, "notes_on_the_results": {"notes": ["There are imaginary modes at 5 of the 6 wavevectors that were calculated. The lowest calculated mode is 39i cm⁻¹ at q = (1/2, 1/2, 0). It has 100% of its kinetic energy on S, and moves the atoms mostly along a. S moves furthest. So the crystal would distort at 0 K, unless zero-point motion prevents it. Heat can make such a structure stable, which harmonic phonons can't show.", "The sums over the modes don't count as values, since they need every mode to be real. With every imaginary mode, which is 2.4% of all, taken as a real one of the same size, the sums over the zone give a mean frequency of 194 cm⁻¹, a zero-point energy of 36.1 meV per atom, and at 298 K an entropy of 32.8 and a heat capacity of 22.8 J/(K·mol of atoms).", "The remaining notes are on the crystal's structure and ground state.", "The crystal lies 116 meV per atom above another structure of this formula, a measured one (COD 2106527) in space group Pnma."]}, "run_times": {"this_property": ["Our DFT code, r²SCAN+rVV10 single point, 66 runs: from 9 s (16 atoms, 64 k-points) to 65 s (32 atoms, 32 k-points) on 16 vCPUs, summing to 30 min.", "Our DFT code, r²SCAN DFPT permittivity and Born charges with their ground state (16 atoms, 48 k-points, further k-points of its own for the field's response): 21 s on 16 vCPUs (AMD EPYC).", "phonopy, phonon spectrum and thermal properties from given force constants (16 atoms): 7 s on 4 vCPUs (Intel Xeon).", "phonopy, phonon density of states from given force constants (16 atoms): 3 s on 4 vCPUs (Intel Xeon).", "phonopy, phonon dispersion from given force constants (16 atoms): 1 s on 4 vCPUs (Intel Xeon).", "Together these used 8.1 vCPU-hours."]}}